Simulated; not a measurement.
{"formula": "SrScPt2Ga4", "space_group": "Amm2", "property": "relaxed structure and formation energy", "method": {"name": "r²SCAN", "program": "dft", "known_error": "On alloys and other crystals with few anions or none in our tests, it missed measured formation enthalpies by 0.05 eV per atom and volumes by 1.5% on average. Its competing phases and elements may have used any of our builds. Put on one zero, their energies agreed within 0.13 meV per atom in nine of ten, but about one magnetic run in fifty ended in another state."}, "notes": ["A learned potential took the relaxation's first steps, and DFT finished it. No distortion of lower symmetry was looked for, except any that an order of spins or orbitals brings, so the crystal may be unstable against one.", "The values with spin–orbit coupling rest on a further run, with no atom moved. All the others leave it out.", "The hull is built from a list of measured and predicted phases of these elements, in the same method. Most of those were relaxed by a learned potential and then loosely by DFT, which in a few left the potential's cell as it was.", "In our tests the cohesive energies of 22 transition metals missed by 0.4 eV per atom on average, and a compound carries its elements' errors in proportion.", "The states at the Fermi level are averaged over about 0.1 eV.", "A label such as Pt1 counts that element's sites, in the structure's order.", "Our list of phases has no other structure of this formula, so none was compared."], "structure": {"cell": {"a": 6.8, "b": 4.314, "c": 10.162}, "sites": [["Sr", "2a", 0, 0, 0], ["Sc", "2b", 0.5, 0, 0.1609], ["Pt", "2a", 0, 0, 0.2851], ["Pt", "2b", 0.5, 0, 0.8741], ["Ga", "4c", 0.2065, 0, 0.7119], ["Ga", "4c", 0.3117, 0, 0.4396]], "relaxed_in": "r²SCAN", "before_relaxation": {"source": "a calculated one from the Open Quantum Materials Database", "space_group": "Amm2", "cell": {"a": 6.854, "b": 4.336, "c": 10.189}, "sites": [["Sr", "2a", 0, 0, 0], ["Sc", "2b", 0.5, 0, 0.1593], ["Pt", "2a", 0, 0, 0.2858], ["Pt", "2b", 0.5, 0, 0.8736], ["Ga", "4c", 0.207, 0, 0.7118], ["Ga", "4c", 0.311, 0, 0.4416]]}}, "values": {"formation_energy_eV_per_atom": -0.8, "energy_above_hull_meV_per_atom": 108, "cohesive_energy_eV_per_atom": 4.37, "band_gap_eV": 0.0, "states_at_fermi_level_per_eV_per_atom": 0.49, "unenhanced_sommerfeld_coefficient_mJ_per_K2_per_mol_of_atoms": 1.16, "density_g_per_cm3": 8.93, "volume_Å3_per_atom": 18.63, "magnetic_order": "none", "formation_energy_with_spin_orbit_eV_per_atom": -0.79, "band_gap_with_spin_orbit_eV": 0.0, "states_at_fermi_level_with_spin_orbit_per_eV_per_atom": 0.49, "dimensions_of_bonding": 3, "is_polar": true, "nearest_neighbours_Å": {"Ga–Ga": 2.56, "Pt–Ga": 2.59, "Sr–Pt": 2.9, "Sc–Pt": 2.91}, "neighbours": {"Sr": "3 Pt (1 at 2.90 and 2 at 3.07 Å) and 10 Ga (4 at 3.09, 2 at 3.25 and 4 at 3.36 Å)", "Sc": "3 Pt (1 at 2.91 and 2 at 3.06 Å) and 10 Ga (4 at 2.98, 2 at 3.11 and 4 at 3.37 Å)", "Pt1": "6 Ga (2 at 2.64 and 4 at 2.68 Å) and 3 Sr (1 at 2.90 and 2 at 3.07 Å)", "Pt2": "6 Ga (2 at 2.59 and 4 at 2.60 Å) and 3 Sc (1 at 2.91 and 2 at 3.06 Å)", "Ga1": "3 Pt (1 at 2.59 and 2 at 2.68 Å), 2 Ga at 2.81 and 2.86 Å, 2 Sc at 2.98 Å and 3 Sr (1 at 3.25 and 2 at 3.36 Å) [2 more Ga at 3.24 Å]", "Ga2": "2 Ga at 2.56 and 2.86 Å, 3 Pt (2 at 2.60 and 1 at 2.64 Å), 2 Sr at 3.09 Å and 3 Sc (1 at 3.11 and 2 at 3.37 Å) [2 more Ga at 3.24 Å]"}, "shortest_distances_of_other_pairs_Å": {"Sr–Sc": 3.77}, "lowest_mixture_of_other_formulas": [{"formula": "SrPtGa3", "space_group": "Cmcm", "share_of_atoms": 0.625, "formation_energy_eV_per_atom": -0.761, "structure_is_by_analogy": true}, {"formula": "ScPtGa", "space_group": "Pnma", "share_of_atoms": 0.375, "formation_energy_eV_per_atom": -1.152, "structure_is_from": "the Materials Project"}], "energy_above_that_mixture_meV_per_atom": 108}, "notes_on_the_results": {"notes": ["The formation energy is relative to fcc Sr (ferromagnetic in r²SCAN, unlike the real metal; the moments lower that metal by about 8 meV per Sr atom), hcp Sc (ferromagnetic in r²SCAN, unlike the real metal; the moments lower that metal by about 40 meV per Sc atom), fcc Pt and α-Ga.", "No lower state came from starting with parallel or opposed spins."]}, "run_times": {"relaxation_and_ground_state": ["The learned potential PET-MAD, first guess at the structure, which DFT may not use (8 atoms): 12 s on 4 vCPUs (AMD EPYC).", "r²SCAN single point, 8 runs (8 atoms): from 10 s (300 k-points, light settings) to 32 s (576 k-points) on 4 vCPUs (Intel Xeon), summing to 2.7 min.", "r²SCAN single point, 4 runs (16 atoms, spin-polarised, light settings): from 27 s (120 k-points) to 42 s (160 k-points) on 16 vCPUs (Intel Xeon), summing to 2.1 min.", "r²SCAN relaxation (8 atoms, 240 k-points, 6 steps): 15 s on 16 vCPUs (Intel Xeon).", "r²SCAN single point with band energies (8 atoms, 288 k-points, bands at 262 k-points): 29 s on 16 vCPUs (Intel Xeon).", "r²SCAN single point with density of states (8 atoms, 144 k-points, 1,152-point k-mesh for the density of states): 17 s on 16 vCPUs (Intel Xeon).", "r²SCAN+SOC single point with density of states (8 atoms, 144 k-points, 1,152-point k-mesh for the density of states): 50 s on 16 vCPUs (Intel Xeon).", "Together these used 75 vCPU-minutes."]}}